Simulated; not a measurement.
{"formula": "YbNi2", "space_group": "Fd-3m", "property": "optical response and colour of a metal", "method": {"name": "r²SCAN", "program": "dft", "known_error": "In our tests on 21 metals, its reflectance near 633 nm missed the measured one by 4 percentage points in the median, but by 19 to 28 in copper, TiN and AuAl₂, and in an earlier test by 38 in VN."}, "notes": ["The spectrum is that of independent particles, without local fields or spin–orbit coupling. The free electrons' damping isn't calculated, but taken as 0.1 eV. The transitions between bands are smeared by 0.1 eV, and their lifetimes, which would smooth peaks and dips, are left out.", "A reflectance is a flat surface's at normal incidence, and the colour is that of its mirror reflection in daylight. They and ε are means over polarisations. The film is free-standing and has that mean ε, and the sunlight is AM1.5G. The sphere is far smaller than the wavelength, and a value for a range is a mean over photon energy. The dip is the lowest clear local minimum from 390 to 750 nm, and its place is only rough.", "These are the figures of the magnetic order that is given, and can change much with that order. The plasma energy and colour can be far off if the moments are false. Correlation, which makes the electrons of a narrow f band heavier, is left out, so the real plasma energies are probably lower. r²SCAN misplaces the f levels of Yb, so the transitions from or to them are unreliable.", "The lowest plasmon is taken as the first energy at which ε₁ rises through zero with an ε₂ under 2, or under 5 if that zero is sharp. The strongest peak of energy loss can lie far higher. Over 8 eV ε₁ often grazes zero, so the plasmon can be many eV wide, and another zero could have counted. Its energy hasn't been tested against measurement.", "The remaining notes are on the crystal's structure and ground state.", "r²SCAN binds trivalent Yb too weakly, by about 0.6 eV for each Yb atom beyond its usual error, and divalent YbCl₂ by 0.4, in our tests against measurement. It also puts Yb's filled 4f levels too high, which narrows the gap of a compound of divalent Yb or closes it."], "caution": "The crystal's structure or ground state is in some doubt; see the notes after the results.", "values": {"unscreened_plasma_energy_of_free_electrons_eV": 3.3, "lowest_plasmon_eV": 13.74, "interband_onset_eV": null, "reflectance_percent": {"450 nm": 47, "550 nm": 58, "633 nm": 58, "650 nm": 58}, "permittivity_at_633_nm": {"ε1": -3.7, "ε2": 21}, "dip_in_reflectance": {"wavelength_nm": 450, "reflectance_percent": 47}, "interband_ε2": {"0.5 eV": 60, "0.75 eV": 50, "1 eV": 50, "1.25 eV": 35, "1.5 eV": 25, "2 eV": 20, "3 eV": 14, "5 eV": 7.8}, "plasmonic_quality_−ε1/ε2_at_633_nm": 0.18, "colour_CIELAB": {"L*": 80, "a*": -3, "b*": 8, "C*": 8}, "sunlight_absorbed_by_an_opaque_piece_percent": 39, "daylight_through_a_10_nm_film_percent": 24, "absorption_of_a_small_sphere_in_water_um2_per_um3": {"400 to 700 nm": 17, "700 to 1350 nm": 4.7}, "mean_interband_ε2_from_800_to_2500_nm": 43}, "structure": {"origin_choice": 2, "cell": {"a": 7.051}, "sites": [["Yb", "8a", 0.125, 0.125, 0.125], ["Ni", "16d", 0.5, 0.5, 0.5]], "relaxed_in": "r²SCAN", "starting_structure": "a measured one from the Crystallography Open Database"}, "ground_state": {"method": "r²SCAN", "program": "dft", "energy_above_hull_meV_per_atom": 0, "magnetic_order": "ferromagnetic"}, "notes_on_the_results": {"notes": ["The mean ε₁ first rises through zero at 8.48 eV, but with an ε₂ of 2.1 that is too damped to count as a plasmon. With such a loss a zero counts only if its width is under a fifth of its energy, and this one's width is 4.40 eV. The lowest zero that is sharp, or has little loss, is the plasmon at 13.74 eV.", "The mean ε₂ of the transitions between bands is already over 1 at 0.3 eV, the lowest energy that is looked at, so no onset is given. A clear window, in which it stays under 1 just above the plasmon, is looked for only where the plasmon lies under 5 eV.", "The absorption of a small sphere of it in water has no strong, clear peak between 0.5 and 5 eV, but rises to 69 μm² per μm³ by 5 eV. The sphere's plasmon needs ε₁ near −3.5 and a small ε₂.", "The remaining notes are on the crystal's structure and ground state.", "Learned potentials relaxed some other structures of this formula and put them higher, and DFT didn't calculate them, so one may still be lower.", "DFT often gives a metal weak moments that the real one lacks, so this one's may not be real.", "Spin–orbit coupling takes the ground state's density of states at the Fermi level from 1.66 to 2.73 per eV per atom. So large a change may come from a sharp peak, and is then unreliable."]}, "run_times": {"this_property": ["r²SCAN single point with independent-particle optics (6 atoms, 1,024 k-points, 58 empty bands, spin-polarised): 6.3 min on 4 vCPUs (AMD EPYC)."]}}